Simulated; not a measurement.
{"series": "A free film of HfO2, 6 layers of cations thick, with 4 in each, at its crystal's own lattice, doped with 1 × (2 Dy for Hf and 1 O vacancy) in the cell", "what_changes": "the phase and its face", "about": "These values are gathered from the members' own records, and the series may have further members that aren't given here. A pair of members is compared in the methods that have both. The methods disagree on it if two put it in opposite orders, each by more than any stated margin, and it's otherwise too close to tell if one is within that margin. Signs are counted likewise. A percentage is null where the mean size is within the margin. Agreement between methods doesn't show that they're right.", "quantities": [{"quantity": "the segregation energy from the middle to the top layer, in eV for each atom of the first-named dopant", "methods_and_checks": ["Single points, in VASP unless another code is named, on r²SCAN+rVV10 structures that the learned potential PET-MAD searched, at 0 K with static nuclei. One-shot HSE06 is HSE06's energy and levels on r²SCAN+rVV10's orbitals, without self-consistency. Each member is in the lowest form that was found to keep its phase and its dopants' depth, and their sites in those needn't be alike. r²SCAN+rVV10's segregation energies, against 4 estimated from annealed surfaces (Y in ZrO2 and Al2O3, Ca in MgO and Mg in Al2O3): 143% off on average (our mark is 50%), and 3 are too large in size; 4 of 4 have the right sign. This missed our marks. Their trends across dopants, and the solution energies, are unchecked. A search with twice the effort, from another seed, found a lower form, by over 0.05 eV a cell, in 3 of 35 of the dopants' depths that keep their phase. The largest gain was 1.05 eV a cell, or 70% of their mean solution energy."], "members": [{"member": "monoclinic (P2₁/c), (-111)", "note": "Its record lists doubts. With the dopants in the second layer, the O vacancy has ended at or partly at the top face, so the values there include its own segregation.", "r²SCAN+rVV10": -1.205, "r²SCAN": -1.174, "PBEsol": -1.099, "LDA": -1.131, "one-shot HSE06": -1.136}, {"member": "monoclinic (P2₁/c), (001)", "note": "Its record lists doubts. With the dopants in the second layer, the O vacancy has ended at or partly at the top face, so the values there include its own segregation.", "r²SCAN+rVV10": -1.122, "r²SCAN": -1.011, "PBEsol": -1.042, "LDA": -1.254, "one-shot HSE06": -0.926}, {"member": "polar orthorhombic (Pca2₁), (001), with 2 × (OH⁻ added on the polarisation's positive face and H⁺ added on its negative one)", "note": "Its record lists doubts. With the dopants in the middle, the bonds of a face's layer change by 0.49 Å, though the film passes our mark, so the values that count from it include that rearrangement. Its top is the polarisation's negative face.", "r²SCAN+rVV10": -0.401, "r²SCAN": -0.311, "PBEsol": -0.296, "LDA": -0.437, "one-shot HSE06": -0.267}, {"member": "polar orthorhombic (Pca2₁), (100)", "note": "Its record lists doubts. With the dopants in the middle, the bonds of a face's layer change by 0.33 Å, though the film passes our mark, so the values that count from it include that rearrangement.", "r²SCAN+rVV10": -0.638, "r²SCAN": -0.571, "PBEsol": -0.548, "LDA": -0.641, "one-shot HSE06": -0.528}, {"member": "tetragonal (P4₂/nmc), (101)", "note": "Its record lists doubts. With the dopants in the middle, the bonds of a face's layer change by 0.36 Å, though the film passes our mark, so the values that count from it include that rearrangement.", "r²SCAN+rVV10": -0.678, "r²SCAN": -0.649, "PBEsol": -0.563, "LDA": -0.592, "one-shot HSE06": -0.631}], "agreement": {"margin": 0.03, "all methods": {"on_each_member's_sign": {"agree": 5, "disagree": 0}, "on_each_pair's_order": {"agree": 8, "disagree": 2}}, "r²SCAN against r²SCAN+rVV10": {"on_each_member's_sign": {"agree": 5, "disagree": 0}, "on_each_pair's_order": {"agree": 10, "disagree": 0}, "mean_difference": 0.0656, "mean_absolute_difference_as_percent_of_the_mean_size": 8.1, "mean_absolute_difference_in_changes_between_members_as_percent_of_their_mean_size": 10.7}, "PBEsol against r²SCAN+rVV10": {"on_each_member's_sign": {"agree": 5, "disagree": 0}, "on_each_pair's_order": {"agree": 9, "disagree": 0, "too_close_to_tell": 1}, "mean_difference": 0.0992, "mean_absolute_difference_as_percent_of_the_mean_size": 12.3, "mean_absolute_difference_in_changes_between_members_as_percent_of_their_mean_size": 4.1}, "LDA against r²SCAN+rVV10": {"on_each_member's_sign": {"agree": 5, "disagree": 0}, "on_each_pair's_order": {"agree": 8, "disagree": 2}, "mean_difference": -0.0022, "mean_absolute_difference_as_percent_of_the_mean_size": 8.2, "mean_absolute_difference_in_changes_between_members_as_percent_of_their_mean_size": 26.1}, "one-shot HSE06 against r²SCAN+rVV10": {"on_each_member's_sign": {"agree": 5, "disagree": 0}, "on_each_pair's_order": {"agree": 10, "disagree": 0}, "mean_difference": 0.111, "mean_absolute_difference_as_percent_of_the_mean_size": 13.7, "mean_absolute_difference_in_changes_between_members_as_percent_of_their_mean_size": 17.4}}}, {"quantity": "the segregation energy from the middle to the second layer, in eV for each atom of the first-named dopant", "methods_and_checks": ["Single points, in VASP unless another code is named, on r²SCAN+rVV10 structures that the learned potential PET-MAD searched, at 0 K with static nuclei. One-shot HSE06 is HSE06's energy and levels on r²SCAN+rVV10's orbitals, without self-consistency. Each member is in the lowest form that was found to keep its phase and its dopants' depth, and their sites in those needn't be alike. r²SCAN+rVV10's segregation energies, against 4 estimated from annealed surfaces (Y in ZrO2 and Al2O3, Ca in MgO and Mg in Al2O3): 143% off on average (our mark is 50%), and 3 are too large in size; 4 of 4 have the right sign. This missed our marks. Their trends across dopants, and the solution energies, are unchecked. A search with twice the effort, from another seed, found a lower form, by over 0.05 eV a cell, in 3 of 35 of the dopants' depths that keep their phase. The largest gain was 1.05 eV a cell, or 70% of their mean solution energy."], "members": [{"member": "monoclinic (P2₁/c), (-111)", "note": "Its record lists doubts. With the dopants in the second layer, the O vacancy has ended at or partly at the top face, so the values there include its own segregation.", "r²SCAN+rVV10": -0.538, "r²SCAN": -0.488, "PBEsol": -0.488, "LDA": -0.584, "one-shot HSE06": -0.478}, {"member": "monoclinic (P2₁/c), (001)", "note": "Its record lists doubts. With the dopants in the second layer, the O vacancy has ended at or partly at the top face, so the values there include its own segregation.", "r²SCAN+rVV10": -0.969, "r²SCAN": -0.956, "PBEsol": -0.961, "LDA": -0.99, "one-shot HSE06": -0.968}, {"member": "polar orthorhombic (Pca2₁), (100)", "note": "Its record lists doubts. With the dopants in the middle, the bonds of a face's layer change by 0.33 Å, though the film passes our mark, so the values that count from it include that rearrangement.", "r²SCAN+rVV10": -0.647, "r²SCAN": -0.656, "PBEsol": -0.662, "LDA": -0.647, "one-shot HSE06": -0.681}, {"member": "tetragonal (P4₂/nmc), (101)", "note": "Its record lists doubts. With the dopants in the middle, the bonds of a face's layer change by 0.36 Å, though the film passes our mark, so the values that count from it include that rearrangement.", "r²SCAN+rVV10": -0.493, "r²SCAN": -0.493, "PBEsol": -0.475, "LDA": -0.489, "one-shot HSE06": -0.504}], "agreement": {"margin": 0.03, "all methods": {"on_each_member's_sign": {"agree": 4, "disagree": 0}, "on_each_pair's_order": {"agree": 5, "disagree": 0, "too_close_to_tell": 1}}, "r²SCAN against r²SCAN+rVV10": {"on_each_member's_sign": {"agree": 4, "disagree": 0}, "on_each_pair's_order": {"agree": 5, "disagree": 0, "too_close_to_tell": 1}, "mean_difference": 0.0135, "mean_absolute_difference_as_percent_of_the_mean_size": 2.7, "mean_absolute_difference_in_changes_between_members_as_percent_of_their_mean_size": 12.4}, "PBEsol against r²SCAN+rVV10": {"on_each_member's_sign": {"agree": 4, "disagree": 0}, "on_each_pair's_order": {"agree": 5, "disagree": 0, "too_close_to_tell": 1}, "mean_difference": 0.0153, "mean_absolute_difference_as_percent_of_the_mean_size": 3.4, "mean_absolute_difference_in_changes_between_members_as_percent_of_their_mean_size": 13.3}, "LDA against r²SCAN+rVV10": {"on_each_member's_sign": {"agree": 4, "disagree": 0}, "on_each_pair's_order": {"agree": 6, "disagree": 0}, "mean_difference": -0.0157, "mean_absolute_difference_as_percent_of_the_mean_size": 2.7, "mean_absolute_difference_in_changes_between_members_as_percent_of_their_mean_size": 11.1}, "one-shot HSE06 against r²SCAN+rVV10": {"on_each_member's_sign": {"agree": 4, "disagree": 0}, "on_each_pair's_order": {"agree": 5, "disagree": 0, "too_close_to_tell": 1}, "mean_difference": 0.004, "mean_absolute_difference_as_percent_of_the_mean_size": 4.0, "mean_absolute_difference_in_changes_between_members_as_percent_of_their_mean_size": 19.1}}}, {"quantity": "the segregation energy from the second to the top layer, in eV for each atom of the first-named dopant", "methods_and_checks": ["Single points, in VASP unless another code is named, on r²SCAN+rVV10 structures that the learned potential PET-MAD searched, at 0 K with static nuclei. One-shot HSE06 is HSE06's energy and levels on r²SCAN+rVV10's orbitals, without self-consistency. Each member is in the lowest form that was found to keep its phase and its dopants' depth, and their sites in those needn't be alike. r²SCAN+rVV10's segregation energies, against 4 estimated from annealed surfaces (Y in ZrO2 and Al2O3, Ca in MgO and Mg in Al2O3): 143% off on average (our mark is 50%), and 3 are too large in size; 4 of 4 have the right sign. This missed our marks. Their trends across dopants, and the solution energies, are unchecked. A search with twice the effort, from another seed, found a lower form, by over 0.05 eV a cell, in 3 of 35 of the dopants' depths that keep their phase. The largest gain was 1.05 eV a cell, or 70% of their mean solution energy."], "members": [{"member": "monoclinic (P2₁/c), (-111)", "note": "Its record lists doubts. With the dopants in the second layer, the O vacancy has ended at or partly at the top face, so the values there include its own segregation.", "r²SCAN+rVV10": -0.667, "r²SCAN": -0.686, "PBEsol": -0.611, "LDA": -0.547, "one-shot HSE06": -0.658}, {"member": "monoclinic (P2₁/c), (001)", "note": "Its record lists doubts. With the dopants in the second layer, the O vacancy has ended at or partly at the top face, so the values there include its own segregation.", "r²SCAN+rVV10": -0.152, "r²SCAN": -0.055, "PBEsol": -0.082, "LDA": -0.263, "one-shot HSE06": 0.042}, {"member": "polar orthorhombic (Pca2₁), (100)", "note": "Its record lists doubts. With the dopants in the middle, the bonds of a face's layer change by 0.33 Å, though the film passes our mark, so the values that count from it include that rearrangement.", "r²SCAN+rVV10": 0.009, "r²SCAN": 0.086, "PBEsol": 0.115, "LDA": 0.006, "one-shot HSE06": 0.153}, {"member": "tetragonal (P4₂/nmc), (101)", "note": "Its record lists doubts. With the dopants in the middle, the bonds of a face's layer change by 0.36 Å, though the film passes our mark, so the values that count from it include that rearrangement.", "r²SCAN+rVV10": -0.185, "r²SCAN": -0.156, "PBEsol": -0.088, "LDA": -0.102, "one-shot HSE06": -0.126}], "agreement": {"margin": 0.03, "all methods": {"on_each_member's_sign": {"agree": 2, "disagree": 1, "too_close_to_tell": 1}, "on_each_pair's_order": {"agree": 5, "disagree": 1}}, "r²SCAN against r²SCAN+rVV10": {"on_each_member's_sign": {"agree": 3, "disagree": 0, "too_close_to_tell": 1}, "on_each_pair's_order": {"agree": 6, "disagree": 0}, "mean_difference": 0.046, "mean_absolute_difference_as_percent_of_the_mean_size": 21.9, "mean_absolute_difference_in_changes_between_members_as_percent_of_their_mean_size": 19.2}, "PBEsol against r²SCAN+rVV10": {"on_each_member's_sign": {"agree": 3, "disagree": 0, "too_close_to_tell": 1}, "on_each_pair's_order": {"agree": 5, "disagree": 0, "too_close_to_tell": 1}, "mean_difference": 0.0823, "mean_absolute_difference_as_percent_of_the_mean_size": 32.5, "mean_absolute_difference_in_changes_between_members_as_percent_of_their_mean_size": 8.6}, "LDA against r²SCAN+rVV10": {"on_each_member's_sign": {"agree": 3, "disagree": 0, "too_close_to_tell": 1}, "on_each_pair's_order": {"agree": 5, "disagree": 1}, "mean_difference": 0.0222, "mean_absolute_difference_as_percent_of_the_mean_size": 31.3, "mean_absolute_difference_in_changes_between_members_as_percent_of_their_mean_size": 37.8}, "one-shot HSE06 against r²SCAN+rVV10": {"on_each_member's_sign": {"agree": 2, "disagree": 1, "too_close_to_tell": 1}, "on_each_pair's_order": {"agree": 6, "disagree": 0}, "mean_difference": 0.102, "mean_absolute_difference_as_percent_of_the_mean_size": 40.1, "mean_absolute_difference_in_changes_between_members_as_percent_of_their_mean_size": 31.1}}}, {"quantity": "the solution energy in the middle, against the dopants' and the host's own compounds, in eV for each atom of the first-named dopant", "methods_and_checks": ["Single points, in VASP unless another code is named, on r²SCAN+rVV10 structures that the learned potential PET-MAD searched, at 0 K with static nuclei. One-shot HSE06 is HSE06's energy and levels on r²SCAN+rVV10's orbitals, without self-consistency. Each member is in the lowest form that was found to keep its phase and its dopants' depth, and their sites in those needn't be alike. r²SCAN+rVV10's segregation energies, against 4 estimated from annealed surfaces (Y in ZrO2 and Al2O3, Ca in MgO and Mg in Al2O3): 143% off on average (our mark is 50%), and 3 are too large in size; 4 of 4 have the right sign. This missed our marks. Their trends across dopants, and the solution energies, are unchecked. A search with twice the effort, from another seed, found a lower form, by over 0.05 eV a cell, in 3 of 35 of the dopants' depths that keep their phase. The largest gain was 1.05 eV a cell, or 70% of their mean solution energy."], "members": [{"member": "monoclinic (P2₁/c), (-111)", "note": "Its record lists doubts. With the dopants in the second layer, the O vacancy has ended at or partly at the top face, so the values there include its own segregation.", "r²SCAN+rVV10": 0.798, "r²SCAN": 0.805, "PBEsol": 0.747, "LDA": 0.708, "one-shot HSE06": 0.77}, {"member": "monoclinic (P2₁/c), (001)", "note": "Its record lists doubts. With the dopants in the second layer, the O vacancy has ended at or partly at the top face, so the values there include its own segregation.", "r²SCAN+rVV10": 0.826, "r²SCAN": 0.819, "PBEsol": 0.771, "LDA": 0.775, "one-shot HSE06": 0.786}, {"member": "polar orthorhombic (Pca2₁), (001), with 2 × (OH⁻ added on the polarisation's positive face and H⁺ added on its negative one)", "note": "Its record lists doubts. With the dopants in the middle, the bonds of a face's layer change by 0.49 Å, though the film passes our mark, so the values that count from it include that rearrangement. Its top is the polarisation's negative face.", "r²SCAN+rVV10": -0.118, "r²SCAN": -0.143, "PBEsol": -0.176, "LDA": -0.197, "one-shot HSE06": -0.18}, {"member": "polar orthorhombic (Pca2₁), (100)", "note": "Its record lists doubts. With the dopants in the middle, the bonds of a face's layer change by 0.33 Å, though the film passes our mark, so the values that count from it include that rearrangement.", "r²SCAN+rVV10": 0.716, "r²SCAN": 0.718, "PBEsol": 0.616, "LDA": 0.542, "one-shot HSE06": 0.678}, {"member": "tetragonal (P4₂/nmc), (101)", "note": "Its record lists doubts. With the dopants in the middle, the bonds of a face's layer change by 0.36 Å, though the film passes our mark, so the values that count from it include that rearrangement.", "r²SCAN+rVV10": -0.197, "r²SCAN": -0.219, "PBEsol": -0.232, "LDA": -0.243, "one-shot HSE06": -0.247}], "agreement": {"margin": 0.03, "all methods": {"on_each_member's_sign": {"agree": 5, "disagree": 0}, "on_each_pair's_order": {"agree": 9, "disagree": 0, "too_close_to_tell": 1}}, "r²SCAN against r²SCAN+rVV10": {"on_each_member's_sign": {"agree": 5, "disagree": 0}, "on_each_pair's_order": {"agree": 9, "disagree": 0, "too_close_to_tell": 1}, "mean_difference": -0.009, "mean_absolute_difference_as_percent_of_the_mean_size": 2.4, "mean_absolute_difference_in_changes_between_members_as_percent_of_their_mean_size": 3.0}, "PBEsol against r²SCAN+rVV10": {"on_each_member's_sign": {"agree": 5, "disagree": 0}, "on_each_pair's_order": {"agree": 9, "disagree": 0, "too_close_to_tell": 1}, "mean_difference": -0.0598, "mean_absolute_difference_as_percent_of_the_mean_size": 11.3, "mean_absolute_difference_in_changes_between_members_as_percent_of_their_mean_size": 4.6}, "LDA against r²SCAN+rVV10": {"on_each_member's_sign": {"agree": 5, "disagree": 0}, "on_each_pair's_order": {"agree": 9, "disagree": 0, "too_close_to_tell": 1}, "mean_difference": -0.088, "mean_absolute_difference_as_percent_of_the_mean_size": 16.6, "mean_absolute_difference_in_changes_between_members_as_percent_of_their_mean_size": 10.0}, "one-shot HSE06 against r²SCAN+rVV10": {"on_each_member's_sign": {"agree": 5, "disagree": 0}, "on_each_pair's_order": {"agree": 9, "disagree": 0, "too_close_to_tell": 1}, "mean_difference": -0.0436, "mean_absolute_difference_as_percent_of_the_mean_size": 8.2, "mean_absolute_difference_in_changes_between_members_as_percent_of_their_mean_size": 2.7}}}, {"quantity": "the solution energy in the top layer, against the dopants' and the host's own compounds, in eV for each atom of the first-named dopant", "methods_and_checks": ["Single points, in VASP unless another code is named, on r²SCAN+rVV10 structures that the learned potential PET-MAD searched, at 0 K with static nuclei. One-shot HSE06 is HSE06's energy and levels on r²SCAN+rVV10's orbitals, without self-consistency. Each member is in the lowest form that was found to keep its phase and its dopants' depth, and their sites in those needn't be alike. r²SCAN+rVV10's segregation energies, against 4 estimated from annealed surfaces (Y in ZrO2 and Al2O3, Ca in MgO and Mg in Al2O3): 143% off on average (our mark is 50%), and 3 are too large in size; 4 of 4 have the right sign. This missed our marks. Their trends across dopants, and the solution energies, are unchecked. A search with twice the effort, from another seed, found a lower form, by over 0.05 eV a cell, in 3 of 35 of the dopants' depths that keep their phase. The largest gain was 1.05 eV a cell, or 70% of their mean solution energy."], "members": [{"member": "monoclinic (P2₁/c), (-111)", "note": "Its record lists doubts. With the dopants in the second layer, the O vacancy has ended at or partly at the top face, so the values there include its own segregation.", "r²SCAN+rVV10": -0.407, "r²SCAN": -0.369, "PBEsol": -0.352, "LDA": -0.423, "one-shot HSE06": -0.367}, {"member": "monoclinic (P2₁/c), (001)", "note": "Its record lists doubts. With the dopants in the second layer, the O vacancy has ended at or partly at the top face, so the values there include its own segregation.", "r²SCAN+rVV10": -0.295, "r²SCAN": -0.192, "PBEsol": -0.272, "LDA": -0.479, "one-shot HSE06": -0.14}, {"member": "polar orthorhombic (Pca2₁), (001), with 2 × (OH⁻ added on the polarisation's positive face and H⁺ added on its negative one)", "note": "Its record lists doubts. With the dopants in the middle, the bonds of a face's layer change by 0.49 Å, though the film passes our mark, so the values that count from it include that rearrangement. Its top is the polarisation's negative face.", "r²SCAN+rVV10": -0.519, "r²SCAN": -0.454, "PBEsol": -0.472, "LDA": -0.634, "one-shot HSE06": -0.447}, {"member": "polar orthorhombic (Pca2₁), (100)", "note": "Its record lists doubts. With the dopants in the middle, the bonds of a face's layer change by 0.33 Å, though the film passes our mark, so the values that count from it include that rearrangement.", "r²SCAN+rVV10": 0.078, "r²SCAN": 0.147, "PBEsol": 0.069, "LDA": -0.099, "one-shot HSE06": 0.15}, {"member": "tetragonal (P4₂/nmc), (101)", "note": "Its record lists doubts. With the dopants in the middle, the bonds of a face's layer change by 0.36 Å, though the film passes our mark, so the values that count from it include that rearrangement.", "r²SCAN+rVV10": -0.875, "r²SCAN": -0.869, "PBEsol": -0.795, "LDA": -0.834, "one-shot HSE06": -0.877}], "agreement": {"margin": 0.03, "all methods": {"on_each_member's_sign": {"agree": 4, "disagree": 1}, "on_each_pair's_order": {"agree": 9, "disagree": 1}}, "r²SCAN against r²SCAN+rVV10": {"on_each_member's_sign": {"agree": 5, "disagree": 0}, "on_each_pair's_order": {"agree": 10, "disagree": 0}, "mean_difference": 0.0562, "mean_absolute_difference_as_percent_of_the_mean_size": 12.9, "mean_absolute_difference_in_changes_between_members_as_percent_of_their_mean_size": 10.6}, "PBEsol against r²SCAN+rVV10": {"on_each_member's_sign": {"agree": 5, "disagree": 0}, "on_each_pair's_order": {"agree": 10, "disagree": 0}, "mean_difference": 0.0392, "mean_absolute_difference_as_percent_of_the_mean_size": 9.8, "mean_absolute_difference_in_changes_between_members_as_percent_of_their_mean_size": 9.9}, "LDA against r²SCAN+rVV10": {"on_each_member's_sign": {"agree": 4, "disagree": 1}, "on_each_pair's_order": {"agree": 9, "disagree": 1}, "mean_difference": -0.0902, "mean_absolute_difference_as_percent_of_the_mean_size": 24.5, "mean_absolute_difference_in_changes_between_members_as_percent_of_their_mean_size": 28.7}, "one-shot HSE06 against r²SCAN+rVV10": {"on_each_member's_sign": {"agree": 5, "disagree": 0}, "on_each_pair's_order": {"agree": 10, "disagree": 0}, "mean_difference": 0.0674, "mean_absolute_difference_as_percent_of_the_mean_size": 15.7, "mean_absolute_difference_in_changes_between_members_as_percent_of_their_mean_size": 16.2}}}, {"quantity": "the change in the top's vacuum level over the bottom's, with the dopants in the top layer, in eV", "methods_and_checks": [{"for": ["monoclinic (P2₁/c), (-111)", "monoclinic (P2₁/c), (001)", "polar orthorhombic (Pca2₁), (100)", "tetragonal (P4₂/nmc), (101)"], "about": "Single points, in VASP unless another code is named, on r²SCAN+rVV10 structures that the learned potential PET-MAD searched, at 0 K with static nuclei. One-shot HSE06 is HSE06's energy and levels on r²SCAN+rVV10's orbitals, without self-consistency. Each member is in the lowest form that was found to keep its phase and its dopants' depth, and their sites in those needn't be alike. It hasn't been checked against measurements. A search with twice the effort, from another seed, found a lower form, by over 0.05 eV a cell, in 3 of 35 of the dopants' depths that keep their phase. The largest gain was 1.05 eV a cell, or 70% of their mean solution energy. A doped film often has several nearly tied forms, and which is lowest can change the vacuum's step by 1 eV, or as much as its whole size."}, {"for": ["polar orthorhombic (Pca2₁), (001), with 2 × (OH⁻ added on the polarisation's positive face and H⁺ added on its negative one)"], "about": "Single points, in VASP unless another code is named, on r²SCAN+rVV10 structures that the learned potential PET-MAD searched, at 0 K with static nuclei. One-shot HSE06 is HSE06's energy and levels on r²SCAN+rVV10's orbitals, without self-consistency. Each member is in the lowest form that was found to keep its phase and its dopants' depth, and their sites in those needn't be alike. It hasn't been checked against measurements. A search with twice the effort, from another seed, found a lower form, by over 0.05 eV a cell, in 3 of 35 of the dopants' depths that keep their phase. The largest gain was 1.05 eV a cell, or 70% of their mean solution energy. With hydrogen on the faces, the levels depend on which of several nearly tied arrangements is lowest. In 33 of our first 94 watered films with several forms, those within 0.1 eV of each other differed by over 0.5 eV in the vacuum's step, and by up to 1.9 eV, or 30% of an ionisation energy. A doped film often has several nearly tied forms, and which is lowest can change the vacuum's step by 1 eV, or as much as its whole size."}], "members": [{"member": "monoclinic (P2₁/c), (-111)", "note": "Its record lists doubts. With the dopants in the second layer, the O vacancy has ended at or partly at the top face, so the values there include its own segregation.", "r²SCAN+rVV10": -1.09, "r²SCAN": -1.09, "PBEsol": -1.05, "LDA": -1.05}, {"member": "monoclinic (P2₁/c), (001)", "note": "Its record lists doubts. With the dopants in the second layer, the O vacancy has ended at or partly at the top face, so the values there include its own segregation. "}, {"member": "polar orthorhombic (Pca2₁), (001), with 2 × (OH⁻ added on the polarisation's positive face and H⁺ added on its negative one)", "note": "Its record lists doubts. With the dopants in the middle, the bonds of a face's layer change by 0.49 Å, though the film passes our mark, so the values that count from it include that rearrangement. Its top is the polarisation's negative face.", "r²SCAN+rVV10": 0.1, "r²SCAN": 0.1, "PBEsol": 0.13, "LDA": 0.15}, {"member": "polar orthorhombic (Pca2₁), (100)", "note": "Its record lists doubts. With the dopants in the middle, the bonds of a face's layer change by 0.33 Å, though the film passes our mark, so the values that count from it include that rearrangement.", "r²SCAN+rVV10": -1.06, "r²SCAN": -1.06, "PBEsol": -1.01, "LDA": -1.01}, {"member": "tetragonal (P4₂/nmc), (101)", "note": "Its record lists doubts. With the dopants in the middle, the bonds of a face's layer change by 0.36 Å, though the film passes our mark, so the values that count from it include that rearrangement.", "r²SCAN+rVV10": -0.08, "r²SCAN": -0.08, "PBEsol": -0.12, "LDA": -0.13}]}]}